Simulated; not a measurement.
{"formula": "Ca8Pt2Sb", "space_group": "C2/m", "property": "orbital make-up of the electronic states", "method": {"name": "r²SCAN, with Löwdin's projections of the states", "program": "our DFT code", "known_error": "In our tests on 61 crystals, our DFT code and VASP agreed within 0.05 eV on a centre and 1 point on a share nine times in ten, but another choice of orbitals often changes a share by 10 to 60% of itself, and typically moves a centre by 0.1 eV, or by 0.3 for an early metal's d and 0.7 for a metal's p."}, "notes": ["Our DFT code projects the states on free atoms' orbitals, made orthogonal by Löwdin's method, and our own script averages over energy, so counts and shares are approximate.", "A shell's centre is the mean energy of the middle 80% of its filled states, over all its element's atoms, and its marks are the means around their 10% and 90% points. Its count includes its share of the bonds, so a formally empty shell has one too.", "Energies are from the Fermi level, and states are counted down to −12 eV, or −17 for Sb 5s and Sb 5p. A shell may have gaps between its marks, so its centre is a mean and needn't be a level. Weight in a distant band can pull a mark far out, and the centre too.", "Densities of states are of both spins, and are converged to about 5%, except beside narrow peaks and in dips. Those at the Fermi level are averaged over about 0.1 eV, so beside a steep edge they take in its tail.", "The rest of the states lies in shells that aren't named, such as most elements' outer s, or in no orbital, as between the atoms. Most metals' empty p shells aren't projected on, so their neighbours' counts and shares take in part of that weight.", "The empty d shell of Ca is projected on for the shares, and not for the counts.", "The d shell of Ca is wide enough to take in part of the neighbours' states, so its weight at the Fermi level can be too high.", "These states are calculated without spin–orbit coupling, which would split Pt 5d and Sb 5p."], "values": {"filled_shells": {"Pt 5d": {"electrons_per_atom": 9.5, "centre_eV": -3.19, "lower_mark_eV": -3.4, "upper_mark_eV": -2.9}, "Sb 5s": {"electrons_per_atom": 1.9, "centre_eV": -9.47, "lower_mark_eV": -9.5, "upper_mark_eV": -7.2}, "Sb 5p": {"electrons_per_atom": 4.9, "centre_eV": -2.68, "lower_mark_eV": -3.5, "upper_mark_eV": -1.1}}, "states_at_the_fermi_level_per_eV_per_atom": 0.51, "mean_states_per_eV_per_atom_in_ranges_from_the_fermi_level": {"−1.5 to 0 eV": 0.48, "−0.3 to 0 eV": 0.48, "0 to 0.3 eV": 0.47, "0 to 1.5 eV": 0.89}, "shares_at_the_fermi_level_percent": {"Ca 3d": 60, "Pt 5d": 3, "Sb 5p": 3, "the rest": 34}, "states_at_the_fermi_level_per_eV_per_atom_of_its_element": {"Ca 3d": 0.42, "Pt 5d": 0.083, "Sb 5s": 0.018, "Sb 5p": 0.16}}, "structure": {"cell": {"a": 9.201, "b": 13.427, "c": 5.595, "beta": 103.37}, "sites": [["Ca", "4g", 0, 0.2441, 0], ["Ca", "4i", 0.38, 0, 0.2029], ["Ca", "8j", 0.1971, 0.1362, 0.5847], ["Pt", "4h", 0, 0.3153, 0.5], ["Sb", "2a", 0, 0, 0]], "relaxed_in": "r²SCAN", "starting_structure": "a calculated one from the Alexandria database"}, "ground_state": {"method": "r²SCAN", "program": "our DFT code", "energy_above_hull_meV_per_atom": 90, "magnetic_order": "none"}, "notes_on_the_results": {"notes": ["Within 1.5 eV of the Fermi level the density of states, per eV and atom and averaged over about 0.1 eV, is highest (1.33) at +1.35 eV. Within 1.5 eV of the Fermi level it is lowest (0.35) at the lower end of that range."]}, "run_times": {"this_property": ["Our DFT code, r²SCAN single point with density of states, 2 runs (11 atoms, 175 k-points, 972-point k-mesh for the density of states): 49 to 56 s each on 16 vCPUs (AMD EPYC).", "Of these, the runs added for the analysis of the shells (methods run: r²SCAN) used 13 vCPU-minutes.", "Of these, the runs added for the analysis of the Fermi level (methods run: r²SCAN) used 15 vCPU-minutes.", "A calculation may also rest on runs that weren't added for it."]}}